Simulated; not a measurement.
{"formula": "Li2MgGeS4", "space_group": "Pmn2_1", "property": "relaxed structure and formation energy", "method": {"name": "r²SCAN", "program": "dft", "known_error": "On compounds other than oxides and halides in our tests, it missed measured formation enthalpies by 0.06 eV per atom and volumes by 1.6% on average. Its competing phases and elements may have used any of our builds. Put on one zero, their energies agreed within 0.13 meV per atom in nine of ten, but about one magnetic run in fifty ended in another state."}, "notes": ["A learned potential took the relaxation's first steps, and DFT finished it. No distortion of lower symmetry was looked for, except any that an order of spins or orbitals brings, so the crystal may be unstable against one.", "The hull is built from a list of measured and predicted phases of these elements, in the same method. Most of those were relaxed by a learned potential and then loosely by DFT, which in a few left the potential's cell as it was.", "A label such as S1 counts that element's sites, in the structure's order.", "The formation energy is relative to bcc Li, hcp Mg, diamond Ge and orthorhombic S₈.", "Our list of phases has no other structure of this formula, so none was compared.", "The gap in r²SCAN is typically 20 to 30% too narrow, by our tests."], "values": {"formation_energy_eV_per_atom": -1.204, "energy_above_hull_meV_per_atom": 0, "cohesive_energy_eV_per_atom": 3.77, "band_gap_eV": 3.15, "gap_is_direct": false, "least_direct_gap_eV": 3.16, "density_g_per_cm3": 2.39, "volume_Å3_per_atom": 20.79, "magnetic_order": "none", "dimensions_of_bonding": 3, "is_polar": true, "nearest_neighbours_Å": {"Ge–S": 2.22, "Li–S": 2.39, "Mg–S": 2.44}, "neighbours": {"Li": "4 S at 2.39 to 2.45 Å [LiS₄ tetrahedron, angles 106 to 115°]", "Mg": "4 S (1 at 2.44, 1 at 2.47 and 2 at 2.48 Å) [MgS₄ tetrahedron]", "Ge": "4 S (2 at 2.22 and 2 at 2.23 Å) [GeS₄ tetrahedron]", "S1": "1 Ge at 2.22 Å, 2 Li at 2.42 Å and 1 Mg at 2.47 Å", "S2": "1 Ge at 2.22 Å, 2 Li at 2.39 Å and 1 Mg at 2.44 Å", "S3": "1 Ge at 2.23 Å, 2 Li at 2.44 and 2.45 Å and 1 Mg at 2.48 Å"}, "shortest_distances_of_other_pairs_Å": {"Li–Li": 3.77, "Mg–Ge": 3.81, "Li–Mg": 3.83, "Li–Ge": 3.86}, "lowest_mixture_of_other_formulas": [{"formula": "Li4MgGe2S7", "space_group": "Cc", "share_of_atoms": 0.875, "formation_energy_eV_per_atom": -1.134, "structure_is_by_analogy": true}, {"formula": "MgS", "space_group": "Fm-3m", "share_of_atoms": 0.125, "formation_energy_eV_per_atom": -1.677, "structure_is_from": "the Materials Project"}], "energy_above_that_mixture_meV_per_atom": -2}, "structure": {"cell": {"a": 7.673, "b": 6.866, "c": 6.315}, "sites": [["Li", "4b", 0.2457, 0.1691, 0], ["Mg", "2a", 0, 0.3513, 0.4969], ["Ge", "2a", 0, 0.6706, 0.0027], ["S", "2a", 0, 0.3655, 0.8878], ["S", "2a", 0, 0.6807, 0.354], ["S", "4b", 0.2344, 0.8283, 0.8856]], "relaxed_in": "r²SCAN", "before_relaxation": {"source": "a calculated one from the Alexandria database", "space_group": "Pmn2_1", "cell": {"a": 7.707, "b": 6.931, "c": 6.371}, "sites": [["Li", "4b", 0.2458, 0.1686, 0], ["Mg", "2a", 0, 0.3528, 0.4969], ["Ge", "2a", 0, 0.6709, 0.0015], ["S", "2a", 0, 0.3657, 0.8866], ["S", "2a", 0, 0.6805, 0.353], ["S", "4b", 0.2355, 0.8288, 0.8848]]}}, "notes_on_the_results": {"notes": ["Through its 4 S, Li shares corners with 4 Li (Li–S–Li 102 to 109°), 4 Mg and 4 Ge. Through its 4 S, Mg shares corners with 8 Li and 4 Ge. Through its 4 S, Ge shares corners with 8 Li and 4 Mg.", "The relaxed crystal is itself among the listed phases, one from Alexandria.", "No moments survive from a start with parallel spins.", "The band gap is indirect, from a point near k = (0, 0.08, 0) to a point near k = (0, 0, 0.38). The least direct gap lies at the zone-boundary point k = (0, 0.5, 0). Here k is in the reciprocal axes of the conventional cell."]}, "run_times": {"relaxation_and_ground_state": ["The learned potential PET-MAD, first guess at the structure, which DFT may not use (16 atoms): 9 s on 4 vCPUs (AMD EPYC).", "r²SCAN single point, 2 runs (16 atoms): 27 s (36 k-points, spin-polarised) and 38 s (120 k-points) on 4 vCPUs (Intel Xeon).", "r²SCAN relaxation (16 atoms, 36 k-points, 5 steps): 27 s on 4 vCPUs (Intel Xeon).", "r²SCAN single point with band energies (16 atoms, 36 k-points, bands at 55 k-points): 17 s on 16 vCPUs (Intel Xeon).", "r²SCAN single point with band energies (16 atoms, 36 k-points, bands at 16 k-points): 24 s on 4 vCPUs (Intel Xeon).", "Together these used 13 vCPU-minutes."]}}